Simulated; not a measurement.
{"formula": "Ba2CaWO6", "space_group": "I4/m", "property": "relaxed structure and formation energy", "method": {"name": "r²SCAN", "program": "dft", "known_error": "On oxides and halides in our tests, it missed measured formation enthalpies by 0.07 eV per atom and volumes by 1% on average. Its competing phases and elements may have used any of our builds. Put on one zero, their energies agreed within 0.13 meV per atom in nine of ten, but about one magnetic run in fifty ended in another state."}, "notes": ["A learned potential took the relaxation's first steps, and DFT finished it. No distortion of lower symmetry was looked for, except any that an order of spins or orbitals brings, so the crystal may be unstable against one.", "The values with spin–orbit coupling rest on a further run, with no atom moved. All the others leave it out.", "The hull is built from a list of measured and predicted phases of these elements, in the same method. Most of those were relaxed by a learned potential and then loosely by DFT, which in a few left the potential's cell as it was.", "In our tests the cohesive energies of 22 transition metals missed by 0.4 eV per atom on average, and a compound carries its elements' errors in proportion.", "A label such as O1 counts that element's sites, in the structure's order.", "The formation energy is relative to bcc Ba, fcc Ca, bcc W and O₂ molecules.", "In a wide-gap oxide of Ti, V, Nb, Ta, Mo or W, the gap in r²SCAN is typically 0 to 15% below the measured edge of absorption, by our tests."], "structure": {"cell": {"a": 5.928, "c": 8.44}, "sites": [["Ba", "4d", 0, 0.5, 0.25], ["Ca", "2a", 0, 0, 0], ["W", "2b", 0, 0, 0.5], ["O", "4e", 0, 0, 0.2716], ["O", "8h", 0.2442, 0.2998, 0]], "relaxed_in": "r²SCAN", "before_relaxation": {"source": "a measured one from the Crystallography Open Database", "space_group": "I4/m", "cell": {"a": 5.937, "c": 8.401}, "sites": [["Ba", "4d", 0, 0.5, 0.25], ["Ca", "2a", 0, 0, 0], ["W", "2b", 0, 0, 0.5], ["O", "4e", 0, 0, 0.2733], ["O", "8h", 0.2619, 0.2793, 0]]}}, "values": {"formation_energy_eV_per_atom": -3.073, "energy_above_hull_meV_per_atom": 0, "cohesive_energy_eV_per_atom": 6.19, "band_gap_eV": 3.34, "gap_is_direct": false, "least_direct_gap_eV": 3.36, "density_g_per_cm3": 6.66, "volume_Å3_per_atom": 14.83, "magnetic_order": "none", "formation_energy_with_spin_orbit_eV_per_atom": -3.068, "band_gap_with_spin_orbit_eV": 3.32, "least_direct_gap_with_spin_orbit_eV": 3.34, "dimensions_of_bonding": 3, "is_polar": false, "nearest_neighbours_Å": {"W–O": 1.93, "Ca–O": 2.29, "Ba–O": 2.82}, "neighbours": {"Ba": "12 O (4 at 2.82, 4 at 2.97 and 4 at 3.15 Å) [BaO₁₂ cuboctahedron]", "Ca": "6 O at 2.29 Å [CaO₆ octahedron]", "W": "6 O at 1.93 Å [WO₆ octahedron]", "O1": "1 W at 1.93 Å, 1 Ca at 2.29 Å and 4 Ba at 2.97 Å", "O2": "1 W at 1.93 Å, 1 Ca at 2.29 Å and 4 Ba (2 at 2.82 and 2 at 3.15 Å)"}, "shortest_distances_of_other_pairs_Å": {"Ba–Ca": 3.64, "Ba–W": 3.64}, "lowest_mixture_of_other_formulas": [{"formula": "Ba2WO5", "space_group": "Pnma", "share_of_atoms": 0.8, "formation_energy_eV_per_atom": -2.951, "structure_is_from": "the Materials Project"}, {"formula": "CaO", "space_group": "Fm-3m", "share_of_atoms": 0.2, "formation_energy_eV_per_atom": -3.219, "structure_is_from": "the Materials Project"}], "energy_above_that_mixture_meV_per_atom": -69}, "measured": ["Measured at an unlisted temperature: a = 5.937 Å and c = 8.401 Å (Day et al., Journal of Solid State Chemistry, 2011; COD 1563079). The relaxed volume is 0.2% larger. In the measured cell, the relaxed fractional coordinates put every atom within 0.17 Å of its measured place.", "The measured optical gap is 3.6 eV, at room temperature, from the onset of optical absorption, taken here to be of the form with space group I4/m (quoted by Berger and Neaton, Physical Review B, 2012).", "The measured highest Raman-active phonon that isn't an LO mode is 834 cm⁻¹, by Raman spectroscopy, on a polycrystal (Andrews et al., Dalton Transactions, 2015).", "Measured: band gap 3.6 eV (powder, diffuse reflectance).", "Measured: volume 14.76 Å³/atom (diffraction)."], "notes_on_the_results": {"notes": ["Through its 12 O, Ba shares faces with 6 Ba, 4 Ca and 4 W, and corners with 12 Ba. Through its 6 O, Ca shares faces with 8 Ba, and corners with 6 W. Through its 6 O, W shares faces with 8 Ba, and corners with 6 Ca.", "Another structure of this formula, one from the Materials Project in space group C2/m, is level with the crystal, and has nearly the same volume.", "No moments survive from a start with parallel spins.", "The band gap is indirect, from the zone-boundary point k = (0, 0, 1) to the zone-boundary point k = (0.5, 0.5, 0). The least direct gap lies at the zone-boundary point k = (0.5, 0.5, 0). Here k is in the reciprocal axes of the conventional cell."]}, "run_times": {"relaxation_and_ground_state": ["r²SCAN single point, 3 runs (10 atoms): from 6 s (4×4×4 k-mesh, spin-polarised) to 10 s (245 k-points) on 4 vCPUs (AMD EPYC), summing to 22 s.", "r²SCAN relaxation (10 atoms, 4×4×4 k-mesh, 5 steps): 6 s on 4 vCPUs (AMD EPYC).", "r²SCAN single point with band energies, 3 runs (10 atoms, 4×4×4 k-mesh): from 6 s (bands at 15 k-points) to 14 s (bands at 77 k-points) on 4 vCPUs (AMD EPYC), summing to 29 s.", "r²SCAN+SOC single point with band energies (10 atoms, 4×4×4 k-mesh, bands at 8 k-points): 13 s on 4 vCPUs (AMD EPYC).", "Together these used 4.7 vCPU-minutes."]}}